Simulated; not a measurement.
{"reaction": "CoCp(CO)(PF3) → CoCp(PF3) + CO", "what": "Loss of CO from carbonyl(cyclopentadienyl)(trifluorophosphine)cobalt as a neutral molecule, in the gas", "ligands": {"Cp": "cyclopentadienyl", "CO": "carbonyl", "PF3": "trifluorophosphine"}, "about": "Each species is calculated as one uncharged molecule in vacuum, in its lowest form found, whatever its form in a real solid, liquid or vapour. Molecules are chosen to fill series, and some have never been made.", "series": ["Loss of CO from MCp(CO)(PF3) as a neutral molecule, in the gas", "Loss of CO from CoCp(CO)Z (Z neutral) as a neutral molecule, in the gas"], "method": {"program": "The DFT code, in Gaussian basis sets, with all electrons and scalar relativity (X2C).", "structures": "Shapes, conformers and spins were searched with the learned potential OrbMol-v2. The lowest few of each spin were then relaxed in PBE0-D3(BJ), which also gave the harmonic vibrations. That used x2c-TZVPPall on C and H, and the energies' basis on other atoms.", "energies": "Single points on those structures, each with a search for lower electronic states, in x2c-TZVPPall (quadruple zeta from K on) with added diffuse functions, and with no counterpoise correction. Open shells are unrestricted, and so is a singlet where that lowers it. Each species has the spin that is lowest in ωB97M-V, which is the main method. ωB97M(2) is a double hybrid. Its second-order term can fail badly for a partly filled d shell, above all in the first row.", "CCSD(T)": "On restricted Hartree–Fock orbitals, in x2c-TZVPPall, plus MP2's change on going to x2c-QZVPPall with added diffuse functions. Hf to Hg instead have cc-pwCVTZ-PP and cc-pwCVQZ-PP, with core potentials. The valence is correlated, with any shells just under it, and the rest is frozen. It isn't extrapolated to a complete basis.", "thermal_terms": "An ideal gas at 1 bar, of rigid rotors with PBE0-D3(BJ)'s unscaled harmonic vibrations. The entropy of modes under about 100 cm⁻¹ is damped by Grimme's formula. Only one conformer counts, so entropies and free energies of floppy molecules are rough. All the methods share these terms, and the spin–orbit shift.", "charges_and_bond_orders": "Intrinsic charges and spin populations come from the DFT code's own form of intrinsic atomic orbitals, and bond orders are Wiberg–Mayer indices in similar orbitals.", "spin_orbit_coupling": "Only degenerate radicals' first-order lowering is counted, from their PBE0 orbitals, or for a free atom from the DFT code's built-in PBE atom."}, "check_against_measurements": "On 25 measured binding enthalpies of neutral ligands (mostly CO on transition metals, and amines and ethers on group 13), ωB97M-V is off by a mean of 13 kJ/mol (12%), and misses the marks that were set beforehand. Its changes between like molecules are 52% off, and 23 of the 27 clear ones have the right sign. The other methods' mean errors are PBE0-D3(BJ) 14% (a miss), r²SCAN-D4 17% (a miss), ωB97M(2) 27% (a miss), CCSD(T) 9.9% on 18. CCSD(T)'s leaves out 2 cases with a free Cu atom or opposed spins, withheld by a rule made after this check showed that such values can be far off.", "check_of_the_search": "Of 139 random reactions that were searched again, with 2.5 times the effort and other random starts, 0 of 263 species and 2 of 32 saddles came out over 4 kJ/mol lower. The largest fall in a barrier was 41 kJ/mol (13%). The reaction enthalpies moved by a mean of 0.1 kJ/mol (0.04%). That leaves out 1 whose repeat hadn't ended.", "doubts": ["Some of these results are doubtful; see the notes after them."], "products_less_reactants": {"enthalpy_at_298_K_kJ_per_mol": {"ωB97M-V": 119.3, "PBE0-D3(BJ)": 142.8, "r²SCAN-D4": 202.8, "ωB97M(2)": 314.2, "CCSD(T)": 188.4}, "agreement": "The 5 values agree on its sign. They span 195 kJ/mol, or 163% of ωB97M-V's.", "its_parts_kJ_per_mol": {"ωB97M-V electronic energy": 128.9, "spin–orbit shift": 0.0, "PBE0-D3(BJ) zero-point energy": -13.8, "heating to 298 K": 4.3}, "PBE0-D3(BJ)_entropy_at_298_K_J_per_mol_K": 172, "ωB97M-V_Gibbs_energy_at_1_bar_kJ_per_mol": {"298 K": 68, "500 K": 33, "700 K": -2}, "D3(BJ)_dispersion's_part_of_PBE0's_value_kJ_per_mol": 10.5}, "the_broken_bond_in_PBE0-D3(BJ)": {"ligand": "CO", "distances_Å": {"Co–C": 1.719}, "bond_order": 0.99, "relaxed_force_constant_N_per_m": 366, "ligand's_intrinsic_charge_e": -0.17, "ligand's_Bader_charge_e": -0.2, "electronic_energy_to_part_the_unrelaxed_fragments_kJ_per_mol": 175, "their_relaxation_afterwards_kJ_per_mol": {"the rest": -21, "the ligand": -2}}, "ceilings_on_the_rate": {"method": "A rough ceiling, as no path was searched: the equilibrium constant, times the rate at which the two products would rejoin if every collision of hard spheres 5 Å across did so, and at most kT/h. A barrier to rejoining, a change of spin or the need to line up makes the real rate lower, perhaps by powers of ten. It's the forward rate alone, in the high-pressure limit, so a small molecule at a reactor's pressure can be far slower, and a surface far faster. The rates aren't checked against measurements, and an error of 10 kJ/mol changes one 8-fold at 300 °C. The methods share their entropies, whose error can be tenfold too, and isn't in the spread.", "200 °C": {"log10_of_the_rate_per_s": {"ωB97M-V": 5.8, "PBE0-D3(BJ)": 3.2, "r²SCAN-D4": -3.4, "ωB97M(2)": -15.7, "CCSD(T)": -1.9}, "spread_across_methods_in_powers_of_ten": 21.5, "in_ωB97M-V": {"set_by": "the products' parting", "ΔH_kJ_per_mol": 119, "log10_of_the_prefactor_of_exp(−ΔH/RT)_per_s": 18.9}}, "300 °C": {"log10_of_the_rate_per_s": {"ωB97M-V": 8.0, "PBE0-D3(BJ)": 5.9, "r²SCAN-D4": 0.4, "ωB97M(2)": -9.7, "CCSD(T)": 1.7}, "spread_across_methods_in_powers_of_ten": 17.8, "in_ωB97M-V": {"set_by": "the products' parting", "ΔH_kJ_per_mol": 118, "log10_of_the_prefactor_of_exp(−ΔH/RT)_per_s": 18.8}}, "400 °C": {"log10_of_the_rate_per_s": {"ωB97M-V": 9.6, "PBE0-D3(BJ)": 7.8, "r²SCAN-D4": 3.2, "ωB97M(2)": -5.5, "CCSD(T)": 4.3}, "spread_across_methods_in_powers_of_ten": 15.1, "in_ωB97M-V": {"set_by": "the products' parting", "ΔH_kJ_per_mol": 118, "log10_of_the_prefactor_of_exp(−ΔH/RT)_per_s": 18.8}}}, "species": [{"species": "CoCp(CO)(PF3)", "name": "carbonyl(cyclopentadienyl)(trifluorophosphine)cobalt", "formula": "C6H5CoF3OP", "spin": "singlet", "spins_tried": ["singlet", "triplet"], "starts_relaxed": {"by the learned potential": 50, "by DFT, until clearly higher": 3}, "in_PBE0-D3(BJ)": {"bonds_to_the_centre": [{"ligand": "Cp", "count": 1, "binds": "by 5 of its 5 possible donor atoms", "distances_Å": {"Co–C": [2.042, 2.064, 2.066, 2.087, 2.087]}, "sum_of_those_bonds'_orders": 1.08, "ligand's_intrinsic_charge_e": -0.4}, {"ligand": "CO", "count": 1, "distances_Å": {"Co–C": 1.719}, "bond_order": 0.99, "relaxed_force_constant_N_per_m": 366, "ligand's_intrinsic_charge_e": -0.17}, {"ligand": "PF3", "count": 1, "distances_Å": {"Co–P": 2.012}, "bond_order": 0.84, "relaxed_force_constant_N_per_m": 280, "ligand's_intrinsic_charge_e": 0.08}], "angles_degrees": {"C–Co–Cp": [134], "C–Co–P": [94], "Cp–Co–P": [132]}, "centre's_charge_e": {"intrinsic": 0.49, "Bader": 0.43}, "dipole_moment_D": 2.77, "highest_filled_level_eV": -6.2, "orbital_gap_eV": 5.08, "zero_point_energy_kJ_per_mol": 275.6, "entropy_at_298_K_J_per_mol_K": 449, "strongest_harmonic_infrared_bands_[cm⁻¹,km/mol]": [[575, 74], [864, 145], [881, 326], [900, 347], [2107, 917]], "atoms_Å": "Co 0.000 0.000 0.000; C -1.164 -0.885 1.425; C -1.801 -1.044 0.158; C -0.900 -1.732 -0.673; C 0.275 -2.046 0.094; C 0.098 -1.549 1.396; H -1.593 -0.391 2.284; H -2.771 -0.665 -0.118; H -1.054 -1.981 -1.711; H 1.143 -2.568 -0.277; H 0.800 -1.613 2.211; C 0.974 0.469 -1.336; O 1.621 0.763 -2.232; F -1.374 2.580 1.028; P -0.008 1.844 0.806; F 0.530 2.047 2.263; F 0.761 3.019 0.127"}}, {"species": "CoCp(PF3)", "name": "(cyclopentadienyl)(trifluorophosphine)cobalt", "formula": "C5H5CoF3P", "spin": "triplet", "⟨S²⟩_in_ωB97M-V": 2.025, "spins_tried": ["singlet", "triplet"], "electronic_energies_of_other_low_spins_over_this_one_kJ_per_mol": {"broken-symmetry singlet (a mixture of spins, with ⟨S²⟩ = 1.00 in ωB97M-V)": {"ωB97M-V": 55.0, "PBE0-D3(BJ)": 52.2, "r²SCAN-D4": 47.9, "ωB97M(2)": 29.8}}, "starts_relaxed": {"by the learned potential": 46, "by DFT, until clearly higher": 4}, "in_PBE0-D3(BJ)": {"bonds_to_the_centre": [{"ligand": "Cp", "count": 1, "binds": "by 5 of its 5 possible donor atoms", "distances_Å": {"Co–C": [2.092, 2.131, 2.131, 2.193, 2.193]}, "sum_of_those_bonds'_orders": 0.91, "ligand's_intrinsic_charge_e": -0.67}, {"ligand": "PF3", "count": 1, "distances_Å": {"Co–P": 2.068}, "bond_order": 0.85, "relaxed_force_constant_N_per_m": 229, "ligand's_intrinsic_charge_e": -0.01}], "angles_degrees": {"Cp–Co–P": [136]}, "centre's_charge_e": {"intrinsic": 0.67, "Bader": 0.53}, "centre's_intrinsic_spin_population": 1.89, "dipole_moment_D": 1.4, "highest_filled_level_eV": -6.21, "orbital_gap_eV": 4.53, "zero_point_energy_kJ_per_mol": 248.4, "entropy_at_298_K_J_per_mol_K": 423, "strongest_harmonic_infrared_bands_[cm⁻¹,km/mol]": [[526, 114], [811, 92], [865, 138], [877, 306], [891, 413]], "atoms_Å": "Co 0.000 0.000 0.000; C 2.140 -0.222 -0.420; C 1.908 0.758 0.570; C 1.253 0.133 1.670; C 1.089 -1.244 1.344; C 1.634 -1.461 0.058; H 2.615 -0.059 -1.375; H 2.186 1.799 0.507; H 0.983 0.604 2.603; H 0.635 -1.995 1.973; H 1.658 -2.401 -0.470; F -0.214 -1.037 -2.898; P -1.006 -0.279 -1.785; F -2.331 -1.112 -1.869; F -1.489 0.929 -2.662"}}, {"species": "CO", "name": "carbon monoxide", "formula": "CO", "smiles": "[C-]#[O+]", "spin": "singlet"}], "notes_on_the_results": {"doubts": ["ωB97M-V's reaction energy is 69 kJ/mol below CCSD(T)'s 198 (both electronic), so the main value is unsure.", "The reaction energy by ωB97M(2) lies 111 kJ/mol outside the range of ωB97M-V, PBE0-D3(BJ) and r²SCAN-D4. Either side may be wrong, as where one determinant describes a species badly."]}, "run_times": ["search over shapes, conformers and spins, with the learned potential OrbMol-v2, 3 runs (2 to 17 atoms): 11 to 174 s each on 4 vCPUs (AMD EPYC, Intel Xeon).", "PBE0-D3(BJ) relaxations and vibrations, in the DFT code, 2 runs (15 to 17 atoms): 1,620 to 2,116 s each on 8 vCPUs (AMD EPYC).", "single points in four functionals, with PBE0's charges and bond orders, in the DFT code, 3 runs (15 to 17 atoms): 414 to 746 s each on 8 vCPUs (AMD EPYC).", "PBE0-D3(BJ) relaxations and vibrations, in the DFT code (2 atoms): 6 s on 4 vCPUs (AMD EPYC).", "single points in four functionals, with PBE0's charges and bond orders, in the DFT code (2 atoms): 9 s on 4 vCPUs (AMD EPYC).", "CCSD(T) in a triple-zeta basis, and MP2 in a quadruple-zeta one, in the DFT code, 2 runs (15 to 17 atoms): 38 to 154 s each on one H100.", "CCSD(T) in a triple-zeta basis, and MP2 in a quadruple-zeta one, in the DFT code (2 atoms): 3 s on 4 vCPUs (AMD EPYC).", "PBE0-D3(BJ) single points of the two unrelaxed fragments, in the DFT code (15 atoms): 40 s on 8 vCPUs (AMD EPYC)."]}